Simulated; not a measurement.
{"formula": "C9H12O3S", "space_group": "P2_1", "property": "effective masses", "method": {"name": "r²SCAN+rVV10 without spin–orbit coupling or phonons, as the bare bands' conductivity masses, averaged over each edge's carriers at 300 K", "program": "The DFT code and BoltzTraP2 26.3.1"}, "notes": ["A carrier's mass is the harmonic mean over directions.", "The distance to the next band is the least at one k-point, among the states within 0.1 eV of the edge.", "A density-of-states mass gives the effective density of states at 300 K, and can lie under the conductivity mass where a band isn't parabolic.", "Values are capped at 50 mₑ. A heavier mass is only rough, and the interpolation's noise can make it far too light.", "Coordinates of k are in the reciprocal axes of the conventional cell.", "The remaining notes are on the crystal's structure and ground state.", "In a crystal of molecules, the gap in r²SCAN+rVV10 was typically 35 to 45% narrower than by G₀W₀ in our tests."], "caution": "Some of these results are doubtful; see the notes after them.", "structure": {"cell": {"a": 7.532, "b": 5.346, "c": 11.375, "beta": 91.19}, "sites": [["C", "2a", 0.0237, -0.006, 0.1464], ["C", "2a", 0.0309, 0.122, 0.7144], ["C", "2a", 0.0504, 0.5, 0.3833], ["C", "2a", 0.0569, 0.8342, 0.2527], ["C", "2a", 0.174, 0.4867, 0.8861], ["C", "2a", 0.2005, 0.6182, 0.4248], ["C", "2a", 0.3175, 0.5441, 0.526], ["C", "2a", 0.4519, 0.6882, 0.8722], ["C", "2a", 0.4711, 0.4051, 0.1936], ["H", "2a", 0.0023, 0.329, 0.4224], ["H", "2a", 0.0582, 0.1892, 0.1655], ["H", "2a", 0.1477, 0.0521, 0.7606], ["H", "2a", 0.1509, 0.0481, 0.003], ["H", "2a", 0.2824, 0.3559, 0.5546], ["H", "2a", 0.3025, 0.6685, 0.6016], ["H", "2a", 0.3329, 0.4327, 0.1658], ["H", "2a", 0.4577, 0.546, 0.5031], ["H", "2a", 0.4564, 0.717, 0.967], ["H", "2a", 0.4572, 0.0773, 0.8255], ["H", "2a", 0.475, 0.3727, 0.2883], ["H", "2a", 0.4823, 0.0117, 0.1475], ["O", "2a", 0.124, 0.9025, 0.0519], ["O", "2a", 0.2417, 0.3287, 0.9496], ["O", "2a", 0.2648, 0.6686, 0.8363], ["S", "2a", 0.24, 0.8836, 0.3435]], "relaxed_in": "r²SCAN+rVV10", "starting_structure": "a measured one from the Crystallography Open Database"}, "values": {"electron_mass_mₑ": 2.5, "electron_masses_by_direction_mₑ": {"at 2° from [101]": 2.1, "along b": 2.2, "at 21° from [10−1]": 3.6}, "electron_density_of_states_mass_mₑ": 2.2, "effective_density_of_conduction_states_at_300_K_per_cm3": 8.1e+19, "conduction_bottom_at": "zone-boundary point k = (0.5, 0, 0)", "distance_to_the_next_conduction_band_eV": 0.21, "hole_mass_mₑ": 14, "hole_masses_by_direction_mₑ": {"along b": 5.4, "along c": 43, "along a": "over 50"}, "hole_density_of_states_mass_mₑ": 17, "effective_density_of_valence_states_at_300_K_per_cm3": 1.7e+21, "valence_top_at": "near k = (0, 0.33, 0)", "distance_to_the_next_valence_band_eV": 0.0}, "ground_state": {"method": "r²SCAN+rVV10", "program": "dft", "energy_above_hull_meV_per_atom": 171, "magnetic_order": "none"}, "notes_on_the_results": {"notes": ["Holes, whose edge lies at a point near k = (0, 0.33, 0): 5.43 mₑ along b, 42.9 along c and 220 along a, with a harmonic mean of 14.1. Their density-of-states mass, with all bands and valleys, is 16.8 mₑ. At the edge's own wavevector, the next band lies 0.09 eV lower. Among the states within 0.1 eV of the edge, that vertical distance falls to zero.", "A check of the slopes at some points suggests that the interpolation makes the holes about 8% too heavy."], "on_the_method": {"known_error": "We have no test on crystals of molecules or on bands as narrow as its holes', whose masses depend strongly on the functional, and whose real carriers often hop as small polarons."}}, "run_times": {"this_property": ["r²SCAN+rVV10 single point with band energies, 6 runs (50 atoms, 24 k-points): from 7 s (bands at 1 k-point) to 60 s (bands at 320 k-points) on 16 vCPUs (AMD EPYC), summing to 3.6 min.", "BoltzTraP2, band interpolation and Boltzmann transport (50 atoms, 4 bands, 478 irreducible k-points): 5 s on 4 vCPUs (Intel Xeon).", "Together these used 57 vCPU-minutes."]}}